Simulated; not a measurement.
{"material": "amorphous Sb₄₄Te₅₆", "family": "selector and phase-change alloys", "design": {"base": "Te", "second": "Sb", "second_percent": 44, "third": null, "third_percent": 0, "fourth": null, "fourth_percent": 0}, "nominal_atomic_percent": {"Sb": 44.0, "Te": 56.0}, "method": "One cell of this glass, which learned potentials quenched from the melt and DFT then relaxed. One cell's values scatter about the glass's. The melts were cooled under a load, which was chosen to bring six trial glasses near their measured densities. So fast a quench leaves more disorder than a real glass has, and the composition may really crystallise or unmix. VASP then calculated the cells in r²SCAN+rVV10 at one k-point, without spin. A cell counts as relaxed if no force is over 0.15 eV/Å. A learned potential proposes how the ions follow a strain or a field, and directions in which it slides are pinned. That can leave one cell's modulus a fifth too high. The moduli are Voigt's averages, an upper bound. Neighbours are counted within 0.4 Å of the sum of their covalent radii but not across four-membered rings, and their means are over the atoms. The mean bond length averages each kind of bond's median. The formation energy is from the elements' crystals and molecules, whose runs had their own cutoff and k-meshes, with no correction. The electrons' responses are plain r²SCAN's. The spectrum is of independent electrons on a finer mesh, with the empty bands raised by HSE06's shift. Tauc's line is fitted where α is 100,000 to 400,000 per cm. The index is at 1550 nm, from that spectrum alone. The index leaves out the defects' absorption, below the Tauc gap or under 0.25 eV in r²SCAN. A nearly gapless cell's index can be a fifth from the others'.", "check_against_measurements": {"summary": "Against measurements on chalcogenide films and glasses, this method's mean error, and its root-mean-square error in a change, were: density 3% low and 4% (32 cases, and 1 with no value); Young's modulus 14% low and 20% (32 cases); index 7% high and 11% (18 cases); dielectric constant κ 4% high and 24% (8 cases, and 2 with no value); Tauc gap 22% low and 29% (27 cases). Over amorphous materials of all sorts, they were 1% high and 2% for 50 bond lengths, and 1% high and 13% for 53 coordination numbers. Between like materials the Tauc gap did no better than predicting no change. There were too few cases to judge dielectric constant κ. No formation energy or thermal conductivity was compared.", "properties": {"density": {"bar": "met", "least_change_taken_as_resolved": "10%"}, "Young's modulus": {"bar": "missed, with an error in a change of 20%, against a bar of 13% and 44% for predicting no change", "least_change_taken_as_resolved": "22%"}, "refractive index": {"bar": "missed, with an error in a change of 11%, against a bar of 3.5% and 22% for predicting no change", "least_change_taken_as_resolved": "13%"}, "mean bond length": {"bar": "missed, with an error in a change of 2.7% among films, against a bar of 2% and 22% for predicting no change", "least_change_taken_as_resolved": "4%"}, "mean coordination number": {"bar": "missed, with an error in a change of 13% (15% among films), against a bar of 10% and 69% for predicting no change", "least_change_taken_as_resolved": "17%"}}, "failed": {"Tauc gap, between like materials": "an error in a change of 29%, against a bar of 9% and 24% for predicting no change"}}, "atoms_in_the_cell": {"Sb": 44, "Te": 56}, "density_g_per_cm3": 5.793, "youngs_modulus_gpa": 20.76, "mean_coordination": 2.7, "mean_bond_length_angstrom": 2.889, "formation_energy_ev_per_atom": 0.017, "refractive_index": 4.805, "tauc_gap_ev": 0.772, "bulk_modulus_gpa": 17.35, "shear_modulus_gpa": 7.981, "hse06_gap_between_levels_at_gamma_ev": 0.894, "failures": ["It gave no response to a field. The electrons didn't reach self-consistency."], "structure_from_the_learned_potential": {"cubic_cell_side_angstrom": 15.047, "positions_angstrom": {"Sb": [[10.248, 13.539, 7.506], [0.122, 0.902, 1.947], [10.435, 9.863, 6.826], [7.956, 0.31, 7.364], [13.309, 6.811, 9.868], [3.763, 13.117, 4.423], [3.398, 9.185, 2.91], [14.994, 11.294, 6.101], [0.165, 12.201, 13.824], [10.58, 11.412, 12.874], [6.458, 3.92, 0.77], [6.432, 2.605, 4.942], [1.857, 5.911, 10.744], [7.544, 6.029, 2.393], [11.797, 14.295, 0.235], [1.425, 1.416, 6.882], [6.631, 11.471, 7.583], [5.27, 9.953, 13.607], [14.042, 9.541, 1.516], [6.119, 0.126, 1.313], [8.565, 13.555, 12.728], [8.914, 6.824, 8.731], [12.01, 12.405, 3.617], [5.216, 9.723, 9.398], [2.386, 3.238, 14.179], [12.931, 1.689, 3.791], [2.322, 4.962, 6.733], [3.195, 8.588, 6.083], [9.803, 6.407, 12.229], [11.443, 8.275, 0.71], [1.754, 7.909, 14.454], [1.315, 14.93, 14.101], [7.556, 10.212, 1.914], [8.219, 2.905, 10.159], [13.059, 3.723, 7.47], [0.266, 8.831, 9.209], [3.306, 0.764, 10.587], [11.527, 2.925, 1.543], [9.915, 4.912, 5.216], [12.298, 6.031, 4.02], [3.712, 13.925, 12.782], [5.619, 6.342, 12.443], [14.934, 13.456, 9.973], [12.112, 1.415, 10.912]], "Te": [[6.146, 13.953, 8.968], [1.101, 3.636, 1.617], [9.171, 11.368, 9.03], [6.876, 14.764, 4.81], [9.401, 11.884, 5.101], [5.734, 8.058, 1.24], [14.327, 8.965, 13.609], [9.964, 14.743, 10.306], [5.998, 5.851, 4.821], [0.638, 1.05, 11.577], [5.666, 11.683, 11.396], [13.193, 0.756, 8.394], [14.61, 3.88, 5.028], [13.105, 9.809, 4.576], [4.78, 2.476, 2.612], [13.351, 1.622, 14.752], [12.187, 6.617, 7.045], [0.529, 5.137, 13.132], [11.461, 8.581, 10.863], [0.786, 3.851, 9.104], [2.329, 14.157, 8.423], [4.232, 4.398, 10.928], [4.164, 6.76, 8.047], [7.72, 4.191, 12.647], [13.613, 13.733, 5.531], [10.371, 8.174, 3.306], [2.914, 10.558, 0.208], [10.707, 11.199, 0.619], [7.206, 4.606, 8.189], [6.855, 12.167, 15.002], [10.908, 3.901, 10.042], [8.676, 7.595, 14.488], [3.447, 5.624, 3.865], [3.259, 11.071, 7.399], [3.338, 8.392, 11.95], [11.889, 4.77, 13.177], [13.486, 10.972, 8.716], [2.134, 0.533, 4.296], [0.488, 7.812, 6.528], [5.701, 10.714, 4.039], [7.461, 8.256, 10.701], [5.431, 1.079, 13.785], [8.733, 3.24, 3.15], [0.708, 7.48, 2.341], [3.708, 13.772, 1.642], [10.783, 2.47, 6.228], [1.722, 11.775, 11.342], [10.625, 15.018, 2.758], [12.739, 5.473, 0.794], [8.051, 8.333, 6.48], [9.468, 0.737, 14.082], [1.603, 11.45, 3.56], [4.022, 2.63, 7.132], [12.848, 13.175, 12.406], [14.187, 13.035, 1.585], [4.152, 5.392, 14.963]]}}, "structure_relaxed_by_dft": {"cubic_cell_side_angstrom": 15.303, "positions_angstrom": {"Sb": [[10.388, 13.94, 7.753], [15.093, 1.049, 1.747], [10.479, 10.09, 6.846], [8.01, 0.33, 7.433], [13.643, 7.025, 10.012], [3.806, 13.508, 4.641], [3.917, 9.512, 2.789], [15.097, 11.577, 6.175], [15.031, 12.446, 13.902], [10.46, 11.614, 13.008], [6.433, 3.856, 0.893], [6.429, 2.596, 5.087], [2.184, 5.999, 10.8], [7.601, 5.926, 2.569], [11.867, 14.645, 0.057], [1.39, 1.443, 7.035], [6.567, 11.65, 7.732], [5.515, 10.105, 13.784], [14.193, 9.739, 1.496], [5.94, 0.184, 1.449], [8.392, 13.701, 13.147], [9.096, 7.022, 8.867], [12.172, 12.507, 3.569], [5.327, 9.847, 9.662], [2.563, 3.417, 14.283], [13.032, 2.07, 3.598], [2.282, 5.125, 6.923], [3.385, 8.819, 6.218], [10.187, 6.515, 12.168], [11.639, 8.282, 0.327], [1.996, 8.034, 14.848], [1.102, 15.014, 14.32], [7.949, 10.497, 1.972], [8.298, 2.986, 10.318], [13.355, 3.813, 7.728], [0.38, 9.082, 9.381], [3.141, 0.716, 10.93], [11.653, 3.954, 1.756], [9.925, 4.922, 5.431], [12.192, 5.867, 3.815], [3.492, 13.99, 13.022], [5.855, 6.374, 12.721], [15.24, 13.639, 10.179], [12.144, 1.173, 11.024]], "Te": [[6.174, 14.193, 8.981], [1.158, 3.494, 1.524], [9.327, 11.636, 9.044], [7.037, 15.059, 4.842], [9.619, 12.13, 5.09], [6.283, 8.273, 1.188], [14.843, 9.118, 13.995], [9.799, 15.018, 10.448], [5.897, 5.995, 4.878], [0.5, 1.111, 11.924], [5.773, 11.89, 11.592], [13.409, 0.65, 8.573], [15.178, 3.734, 5.441], [13.299, 9.979, 4.704], [4.689, 2.542, 2.786], [13.431, 1.631, 14.801], [12.509, 6.677, 7.42], [0.805, 5.431, 13.278], [11.847, 8.798, 11.219], [0.921, 3.869, 9.42], [2.398, 14.36, 8.721], [4.456, 4.405, 11.272], [4.325, 6.949, 8.171], [7.99, 4.243, 12.848], [13.552, 13.922, 5.546], [10.624, 8.126, 2.982], [3.218, 10.735, 0.167], [10.754, 11.334, 0.45], [7.431, 4.802, 8.358], [6.924, 12.488, 0.09], [11.071, 3.769, 10.189], [9.145, 7.318, 14.645], [3.249, 5.777, 4.093], [3.396, 11.235, 7.734], [3.599, 8.464, 12.255], [12.184, 4.657, 12.998], [13.848, 11.23, 8.879], [1.879, 0.36, 4.492], [0.631, 8.182, 6.699], [5.994, 11.091, 4.009], [7.6, 8.277, 10.95], [5.228, 1.04, 14.175], [8.808, 3.189, 3.427], [0.926, 8.092, 2.463], [3.648, 13.974, 1.838], [11.062, 2.619, 6.506], [1.7, 11.886, 11.635], [11.104, 0.047, 2.776], [13.271, 5.718, 0.215], [8.132, 8.477, 6.601], [9.584, 0.661, 14.315], [2.017, 11.384, 3.959], [3.952, 2.756, 7.174], [12.683, 13.392, 12.363], [14.779, 12.583, 1.563], [4.249, 5.477, 0.08]]}}, "run_times": ["melt and quench on a learned NEP in LAMMPS, and an anneal on PET-MAD-S 1.6, 6 runs (100 atoms): 872 to 1,255 s each on 4 vCPUs (AMD EPYC, Intel Xeon).", "r²SCAN+rVV10 relaxation in VASP, 6 runs (100 atoms): 912 to 1,664 s each on 16 vCPUs (AMD EPYC, Intel Xeon).", "r²SCAN response to a field in VASP (100 atoms): 2,265 s on 16 vCPUs (Intel Xeon).", "r²SCAN+rVV10 force constants in VASP (100 atoms): 594 s on 16 vCPUs (Intel Xeon).", "r²SCAN+rVV10 elastic constants in VASP, 6 runs (100 atoms): 892 to 1,407 s each on 16 vCPUs (AMD EPYC, Intel Xeon).", "HSE06 levels in VASP, 4 runs (100 atoms): 155 to 217 s each on 16 vCPUs (AMD EPYC, Intel Xeon).", "r²SCAN optical spectrum in VASP, 4 runs (100 atoms): 414 to 1,736 s each on 16 vCPUs (AMD EPYC, Intel Xeon).", "r²SCAN response to a field in VASP, with no result, 3 runs: 61 to 6,497 s each on 16 vCPUs (AMD EPYC, Intel Xeon)."]}